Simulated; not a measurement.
{"formula": "Ti2MoGa2", "space_group": "P4/mbm", "property": "relaxed structure and formation energy", "method": {"name": "r²SCAN", "program": "dft", "known_error": "On alloys and other crystals with few anions or none in our tests, it missed measured formation enthalpies by 0.05 eV per atom and volumes by 1.5% on average. Its competing phases and elements may have used any of our builds. Put on one zero, their energies agreed within 0.13 meV per atom in nine of ten, but about one magnetic run in fifty ended in another state."}, "notes": ["A learned potential took the relaxation's first steps, and DFT finished it. No distortion of lower symmetry was looked for, except any that an order of spins or orbitals brings, so the crystal may be unstable against one.", "The hull is built from a list of measured and predicted phases of these elements, in the same method. Most of those were relaxed by a learned potential and then loosely by DFT, which in a few left the potential's cell as it was.", "In our tests the cohesive energies of 22 transition metals missed by 0.4 eV per atom on average, and a compound carries its elements' errors in proportion.", "The states at the Fermi level are averaged over about 0.1 eV.", "The formation energy is relative to ω-Ti (lower in r²SCAN than its usual form), bcc Mo and α-Ga.", "Our list of phases has no other structure of this formula, so none was compared."], "caution": "Some of these results are doubtful; see the notes after them.", "structure": {"cell": {"a": 6.772, "c": 3.414}, "sites": [["Ti", "4g", 0.1771, 0.6771, 0], ["Mo", "2b", 0, 0, 0.5], ["Ga", "4h", 0.3727, 0.8727, 0.5]], "relaxed_in": "r²SCAN", "before_relaxation": {"source": "a calculated one from the Alexandria database", "space_group": "P4/mbm", "cell": {"a": 6.813, "c": 3.428}, "sites": [["Ti", "4g", 0.1766, 0.6766, 0], ["Mo", "2b", 0, 0, 0.5], ["Ga", "4h", 0.3722, 0.8722, 0.5]]}}, "values": {"formation_energy_eV_per_atom": -0.4, "energy_above_hull_meV_per_atom": 61, "cohesive_energy_eV_per_atom": 4.54, "band_gap_eV": 0.0, "states_at_fermi_level_per_eV_per_atom": 0.62, "unenhanced_sommerfeld_coefficient_mJ_per_K2_per_mol_of_atoms": 1.46, "density_g_per_cm3": 7.02, "volume_Å3_per_atom": 15.65, "magnetic_order": "none", "dimensions_of_bonding": 3, "is_polar": false, "nearest_neighbours_Å": {"Ga–Ga": 2.44, "Ti–Ga": 2.53, "Mo–Ga": 2.67}, "neighbours": {"Ti": "6 Ga (2 at 2.53 and 4 at 2.70 Å), 4 Mo at 3.02 Å and 3 Ti (1 at 3.39 and 2 at 3.41 Å)", "Mo": "4 Ga at 2.67 Å, 8 Ti at 3.02 Å and 2 Mo at 3.41 Å", "Ga": "1 Ga at 2.44 Å, 6 Ti (2 at 2.53 and 4 at 2.70 Å) and 2 Mo at 2.67 Å"}, "lowest_mixture_of_other_formulas": [{"formula": "Ti3Mo2Ga4", "space_group": "P6_3/mcm", "share_of_atoms": 0.6, "formation_energy_eV_per_atom": -0.443, "structure_is_from": "our own calculations"}, {"formula": "Ti3MoGa2", "space_group": "Cmmm", "share_of_atoms": 0.4, "formation_energy_eV_per_atom": -0.488, "structure_is_from": "Alexandria"}], "energy_above_that_mixture_meV_per_atom": 61}, "notes_on_the_results": {"notes": ["In a separate calculation of its elastic constants at 0 K, a strain lowered the structure's energy, so it came out mechanically unstable. These values are for it undistorted.", "No lower state came from starting with parallel or opposed spins."]}, "run_times": {"relaxation_and_ground_state": ["The learned potential PET-MAD, first guess at the structure, which DFT may not use (10 atoms): 15 s on 4 vCPUs (AMD EPYC).", "r²SCAN single point, 10 runs: from 6 s (10 atoms, 216 k-points, light settings) to 63 s (20 atoms, 108 k-points, spin-polarised, light settings) on 4 vCPUs, summing to 3.4 min.", "r²SCAN single point, 2 runs (20 atoms, spin-polarised, light settings): 14 s (5×5×5 k-mesh) and 14 s (108 k-points) on 16 vCPUs (AMD EPYC).", "r²SCAN relaxation (10 atoms, 252 k-points, 5 steps): 22 s on 4 vCPUs (Intel Xeon).", "r²SCAN single point with band energies (10 atoms, 256 k-points, bands at 158 k-points): 7 s on 16 vCPUs (AMD EPYC).", "Together these used 25 vCPU-minutes."]}}